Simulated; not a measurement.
{"formula": "InTeCl", "space_group": "P2_1/c", "property": "electric field gradients and quadrupole couplings", "method": {"name": "r²SCAN+rVV10", "program": "dft", "known_error": "In our tests on 74 crystals, 83 quadrupole couplings of various elements lay typically 10% from the measured ones, and within 25% four times in five, though small ones can be far off."}, "notes": ["The gradients are for atoms at rest. Vzz is the tensor's principal value of largest size. A coupling is the size of eQVzz/h, for the isotope's tabulated quadrupole moment Q (Stone, IAEA, INDC(NDS)-0833, 2021). A site's number counts its element's sites in the structure's order.", "Spin–orbit coupling is left out, which can move the gradients at and beside In and Te. In our tests it moved some heavy elements' by next to nothing, and Bi's in Bi₂Se₃ by over half.", "The remaining notes are on the crystal's structure and ground state.", "The gap in r²SCAN+rVV10 is typically 20 to 30% too narrow, by our tests.", "With spin–orbit coupling a gap in r²SCAN+rVV10 is usually too narrow, so it needn't be nearer the real one than the gap without."], "caution": "Some of these results are doubtful; see the notes after them.", "values": {"sites": {"In1": {"Vzz_1e21_V_per_m2": -8.37, "asymmetry": 0.94, "isotope": "115In", "quadrupole_coupling_size_MHz": 156, "highest_NQR_line_MHz": 24.1}, "In2": {"Vzz_1e21_V_per_m2": -5.98, "asymmetry": 0.39, "isotope": "115In", "quadrupole_coupling_size_MHz": 112, "highest_NQR_line_MHz": 18.4}, "Te1": {"Vzz_1e21_V_per_m2": -17.9, "asymmetry": 0.53}, "Te2": {"Vzz_1e21_V_per_m2": -22.4, "asymmetry": 0.51}, "Cl1": {"Vzz_1e21_V_per_m2": 12.1, "asymmetry": 0.33, "Vzz_axis": "towards a neighbouring In", "isotope": "35Cl", "quadrupole_coupling_size_MHz": 24.0, "highest_NQR_line_MHz": 12.2}, "Cl2": {"Vzz_1e21_V_per_m2": 15.2, "asymmetry": 0.12, "Vzz_axis": "towards a neighbouring In", "isotope": "35Cl", "quadrupole_coupling_size_MHz": 30.0, "highest_NQR_line_MHz": 15.0}}}, "structure": {"cell": {"a": 7.413, "b": 14.213, "c": 7.059, "beta": 93.99}, "sites": [["In", "4e", 0.1777, 0.1889, 0.3678], ["In", "4e", 0.2066, 0.0246, 0.8727], ["Te", "4e", 0.1599, -0.0017, 0.2658], ["Te", "4e", 0.3988, 0.1725, 0.7264], ["Cl", "4e", 0.0662, 0.7341, 0.475], ["Cl", "4e", 0.3896, 0.6025, 0.2665]], "relaxed_in": "r²SCAN+rVV10", "starting_structure": "a calculated one from the Materials Project"}, "ground_state": {"method": "r²SCAN+rVV10", "program": "dft", "energy_above_hull_meV_per_atom": 1, "magnetic_order": "none"}, "notes_on_the_results": {"notes": ["By Löwdin's projections, Cl1's p orbital along the axis of Vzz holds 1.66 electrons, and the two across it 1.88 each on average; Cl2's p orbital along the axis of Vzz holds 1.65 electrons, and the two across it 1.92 each on average. These counts move charge from anions to cations, so they compare only between sites with like neighbours, and to about 0.03 electron. In our tests such counts followed large changes of a gradient, but not always those of about 10%.", "Where the asymmetry is near 1, Vzz's sign and axis say little.", "The remaining notes are on the crystal's structure and ground state.", "The ground state's band edges weren't searched for again with spin–orbit coupling, so its gap with that may be too wide."]}, "run_times": {"this_property": ["r²SCAN+rVV10 single point with electric field gradients (24 atoms, 60 k-points): 25 s on 16 vCPUs (AMD EPYC).", "r²SCAN+rVV10 single point (24 atoms, 60 k-points): 40 s on 16 vCPUs (AMD EPYC).", "Together these used 17 vCPU-minutes."]}}